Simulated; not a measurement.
{"formula": "BaCrS2", "space_group": "P4/nmm", "property": "magnetic ground state among collinear orders", "method": {"name": "r²SCAN", "program": "dft", "known_error": "On metals of V to Ni other than oxides and halides in our tests, it told rightly whether a magnet has a net moment or is an antiferromagnet in 82 of 96, made strong magnets' net moments 14% too large on average, and gave moments to 13 of 22 that have no magnetic order. Its competing phases and elements may have used any of our builds. Put on one zero, their energies agreed within 0.13 meV per atom in nine of ten, but about one magnetic run in fifty ended in another state."}, "notes": ["The moments are spins alone, and a site's is that within a sphere whose radius is about 0.4 of its atom's shortest bond.", "A label such as S1 counts that element's sites, in the structure's order.", "Plain r²SCAN's moments in the antiferromagnetic metals that we tested were about right where the measured ones are large, but 1 to 2 μB too high where those are about 2 μB or less. Plain r²SCAN also gives moments, small or large, to many metals that have no magnetic order.", "r²SCAN puts the magnetic metals Cr, Fe and Co too low in energy beside many of their compounds, so this crystal's energy above the hull may be too high."], "caution": "Some of these results are doubtful; see the notes after them.", "values": {"magnetic_order": "antiferromagnetic", "kind_of_order_is_decided_in_this_method": false, "net_moment_μB_per_formula_unit": 0.0, "site_moments_μB": {"Cr": [3.31, -3.31], "S1": [0.05, -0.05]}, "list_of_orders": [{"order": "the ground state's order (spins opposed in none of the Cr–Cr pairs at 3.61 Å, none at 4.62 Å and all at 8.29 Å)", "energy_meV_per_magnetic_atom": -3.7}, {"order": "parallel spins", "energy_meV_per_magnetic_atom": 0}, {"order": "spins opposed in all of the Cr–Cr pairs at 3.61 Å, none at 4.62 Å and all at 8.29 Å", "energy_meV_per_magnetic_atom": 6.9}, {"order": "spins opposed in all of the Cr–Cr pairs at 3.61 Å, none at 4.62 Å and none at 8.29 Å", "energy_meV_per_magnetic_atom": 10.0}, {"order": "spins opposed in half of the Cr–Cr pairs at 3.61 Å, all at 4.62 Å and half at 8.29 Å", "energy_meV_per_magnetic_atom": 99}]}, "structure": {"origin_choice": 2, "cell": {"a": 4.616, "c": 9.154}, "sites": [["Ba", "2c", 0.25, 0.25, 0.3114], ["Cr", "2c", 0.25, 0.25, 0.916], ["S", "2a", 0.75, 0.25, 0], ["S", "2c", 0.25, 0.25, 0.6513]], "relaxed_in": "r²SCAN", "starting_structure": "a calculated one from the Alexandria database"}, "ground_state": {"method": "r²SCAN", "program": "dft", "energy_above_hull_meV_per_atom": 14}, "notes_on_the_results": {"notes": ["By their coarse meshes of k-points, the list's energies can be several meV off.", "The magnetic order is undecided, since the lowest states are too close to rank with confidence. One of them has a net moment of 4.0 μB per formula unit, and the values are for another. Spins are parallel out to 7.46 Å, and opposed in all of the Cr–Cr pairs at 8.29 Å and in all at 9.15 Å. The spins form (001) layers 1.5 to 7.6 Å apart, two up and two down. The pairs that S bridges at over 140° are Cr–S–Cr at 4.62 Å (143°), all parallel.", "This is the lowest state found from six collinear starts. The list's distances and energies, per Cr, are from rougher runs with fewer k-points, on the structure relaxed from parallel spins. With the full k-points, and relaxed only where that promised a gain, this state lies 3.7 meV per Cr below parallel spins. Relaxing this order promised next to no gain, so its structure is the one to which the parallel start relaxed. The list leaves out further states, from +43 up.", "The Cr ions lie on a symmetry axis and, by a rough count from the net moment, may have their d level partly filled, and no run started from a Jahn–Teller distortion that alternates from ion to ion. So r²SCAN could have missed a gap that needs such a distortion, or an order of the orbitals or charges.", "The ground state's bands, in r²SCAN, touch or overlap only slightly, and that functional can close a real gap."]}}